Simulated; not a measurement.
{"formula": "BaPdSb", "space_group": "I4_1md", "property": "orbital make-up of the electronic states", "method": {"name": "r²SCAN+rVV10, with Löwdin's projections of the states", "program": "our DFT code", "known_error": "In our tests on 61 crystals, our DFT code and VASP agreed within 0.05 eV on a centre and 1 point on a share nine times in ten, but another choice of orbitals often changes a share by 10 to 60% of itself, and typically moves a centre by 0.1 eV, or by 0.3 for an early metal's d and 0.7 for a metal's p."}, "notes": ["Our DFT code projects the states on free atoms' orbitals, made orthogonal by Löwdin's method, and our own script averages over energy, so counts and shares are approximate.", "A shell's centre is the mean energy of the middle 80% of its filled states, over all its element's atoms, and its marks are the means around their 10% and 90% points. Its count includes its share of the bonds, so a formally empty shell has one too.", "Energies are from the Fermi level, and states are counted down to −12 eV, or −17 for Ba 5p, Sb 5s and Sb 5p. A shell may have gaps between its marks, so its centre is a mean and needn't be a level. Weight in a distant band can pull a mark far out, and the centre too.", "Densities of states are of both spins, and are converged to about 5%, except beside narrow peaks and in dips. Those at the Fermi level are averaged over about 0.1 eV, so beside a steep edge they take in its tail.", "The rest of the states lies in shells that aren't named, such as most elements' outer s, or in no orbital, as between the atoms. Most metals' empty p shells aren't projected on, so their neighbours' counts and shares take in part of that weight.", "The empty d shell of Ba is projected on for the shares, and not for the counts.", "The d shell of Ba is wide enough to take in part of the neighbours' states, so its weight at the Fermi level can be too high.", "These states are calculated without spin–orbit coupling, which would split Ba 5p and Sb 5p."], "structure": {"cell": {"a": 4.684, "c": 15.947}, "sites": [["Ba", "4a", 0, 0, 0], ["Pd", "4a", 0, 0, 0.4143], ["Sb", "4a", 0, 0, 0.5817]], "relaxed_in": "r²SCAN+rVV10", "starting_structure": "a calculated one from the Alexandria database"}, "values": {"filled_shells": {"Ba 5p": {"electrons_per_atom": 6.0, "centre_eV": -13.27, "lower_mark_eV": -13.5, "upper_mark_eV": -12.7}, "Pd 4d": {"electrons_per_atom": 9.5, "centre_eV": -2.66, "lower_mark_eV": -3.8, "upper_mark_eV": -1.5}, "Sb 5s": {"electrons_per_atom": 1.7, "centre_eV": -9.09, "lower_mark_eV": -9.7, "upper_mark_eV": -5.8}, "Sb 5p": {"electrons_per_atom": 4.2, "centre_eV": -2.18, "lower_mark_eV": -4.0, "upper_mark_eV": -0.4}}, "states_at_the_fermi_level_per_eV_per_atom": 0.53, "mean_states_per_eV_per_atom_in_ranges_from_the_fermi_level": {"−1.5 to 0 eV": 0.73, "−0.3 to 0 eV": 0.59, "0 to 0.3 eV": 0.5, "0 to 1.5 eV": 0.33}, "shares_at_the_fermi_level_percent": {"Sb 5p": 49, "Pd 4d": 23, "Ba 5d": 20, "Sb 5s": 1, "the rest": 7}, "states_at_the_fermi_level_per_eV_per_atom_of_its_element": {"Ba 5d": 0.31, "Pd 4d": 0.37, "Sb 5s": 0.014, "Sb 5p": 0.78}}, "ground_state": {"method": "r²SCAN+rVV10", "program": "our DFT code", "energy_above_hull_meV_per_atom": 0, "magnetic_order": "none"}, "notes_on_the_results": {"notes": ["Within 1.5 eV of the Fermi level the density of states, per eV and atom and averaged over about 0.1 eV, is highest (1.25) at −0.85 eV. It stays above half of that from −1.28 to −0.58 eV. Within 1.5 eV of the Fermi level it is lowest (0.031) at +1.00 eV."]}, "run_times": {"this_property": ["Our DFT code, r²SCAN+rVV10 single point with density of states, 2 runs (6 atoms, 8×8×8 k-mesh, 15×15×15 k-mesh for the density of states): 31 to 33 s each on 16 vCPUs (AMD EPYC).", "Of these, the runs added for the analysis of the shells (methods run: r²SCAN+rVV10) used 8.8 vCPU-minutes.", "Of these, the runs added for the analysis of the Fermi level (methods run: r²SCAN+rVV10) used 8.3 vCPU-minutes.", "A calculation may also rest on runs that weren't added for it."]}}